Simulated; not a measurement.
{"material": "A free film of antipolar orthorhombic (Pbca) ZrO2 with (011) faces, 12 layers of cations thick, at its crystal's own lattice, bare", "series": ["A free film of antipolar orthorhombic (Pbca) ZrO2 with (011) faces, at its crystal's own lattice, bare. What changes is the thickness.", "A free film of ZrO2 with faces that come from the fluorite cube's {110}, 12 layers of cations thick, at its crystal's own lattice, bare. What changes is the phase and its face.", "A free film of a compound in the phase antipolar orthorhombic (Pbca) with (011) faces, 12 layers of cations thick, at its crystal's own lattice, bare. What changes is the compound."], "method": "Plane-wave PAW DFT in VASP 6.6.1, with static nuclei and a 600 eV cutoff, on a neutral periodic film of Zr48O96 with 14 Å of vacuum and a dipole correction. It was cut from the crystal's r²SCAN+rVV10 structure (indexed on a cell of 10.068, 5.263 and 5.085 Å at 90.0°, 90.0° and 90.0°), with a face of 7.318 × 10.068 Å at 90.0°. Energies are on a 1×1 k-mesh that is shifted off Γ. Levels are on a 2×2 one with Γ, which can miss a band's edge, and so are HSE06's energies, as differences from r²SCAN+rVV10's. One-shot HSE06 is HSE06's energy and levels on r²SCAN+rVV10's orbitals, without self-consistency. There is no vibrational energy, substrate or electrode. The learned potential PET-MAD, with an electrostatic term of ours, relaxed 899 arrangements of a face on 3 cuts of the crystal, with the inside held, and then 52 whole films. It also relaxed 15 starts made from the forms that like films take at another thickness or strain, in a smaller cell or in a like compound. With steps from PET-MAD, r²SCAN+rVV10 relaxed 6 structures, and this is the lowest that keeps the phase. The others ended +0.38, +1.02, +1.37, +1.58 and +1.73 eV from it. No larger cell was searched, and no other phase unless this film or a like one fell into it. Every atom was free, with no symmetry. The other functionals' values are single points on that structure and on its crystal's. By our own marks, a film keeps its phase if at most a twentieth of its middle layers' bonds break, as few are new, and as vectors they lie within 0.35 Å of the crystal's on average. A bond that moves by over 1.2 Å counts as broken.", "known_errors": ["r²SCAN+rVV10's bare surface energies, as means over Wulff shapes, against 17 measured on oxides, nearly all by calorimetry on powders: 28% off on average (our mark is 25%), and 7 are too large in size; the changes between them are 79% off (mark 50%), and 37 of 49 go the right way. This missed our marks. The measurements disagree too: monoclinic ZrO2 has 3.45 J/m² by its heat of solution (Radha et al., 2009), and 1.93 by that of adsorbing water (Drazin and Castro, 2015).", "r²SCAN+rVV10's shifts of the outer atoms, against 18 from diffraction on TiO2, Al2O3, MgO and ZnO: 64% off on average (our mark is 40%), and 12 are too large in size; 16 of 18 have the right sign. This missed our marks.", "The crystals' ionisation energies in HSE06, one-shot or self-consistent, against 9 from photoemission on oxides and GaN: 7% off on average (our mark is 10%), and 3 are too large in size; the changes between them are 71% off (mark 50%), and 24 of 27 go the right way. This missed our marks.", "A search with twice the effort, from another seed, found a lower form, by over 0.02 J/m², in 0 of 40 bare films that keep their phase. The largest gain was 0.00 J/m², or 0% of their mean surface energy.", "The records give the forms so found, but a film with no such start may have missed as much.", "In PBEsol, Quantum ESPRESSO's energies for each area differ from VASP's by 1.1% on average, in 82 of our bare films.", "On average over the 319 of our bare ZrO2 films that had both, one-shot HSE06 differs from self-consistent HSE06 by 0.2% in the energy for each area, +0.05 eV (+0.6%) in the ionisation energy and +0.12 eV (+2.4%) in the gap."], "doubts": ["It was cut through a plane of cations, which left at least one face grooved or stepped, with its outer plane only partly filled. Its layers here are equal groups of cations in order of their heights as cut, and one may span two planes."], "thickness_at_the_crystal's_density_nm": 2.19, "r²SCAN+rVV10_phase": "Of the 162 bonds that its middle has as cut, it has broken 0, and it has made 0 new. As vectors they lie 0.02 Å from the crystal's. The coordination there is 6.8. So it keeps its phase.", "energies": {"about": "The film's energy over that of its crystal, for the area of its two faces, so it's their mean.", "surface_energy_J_per_m2": {"r²SCAN+rVV10": 1.804, "r²SCAN": 1.539, "PBEsol": 1.447, "LDA": 1.704, "one-shot HSE06": 1.411, "spread_as_percent_of_the_main_value": 22}, "the_compound's_usual_phase": "monoclinic (P2₁/c)", "the_film's_energy_over_that_phase's_crystal_meV_per_cation": {"r²SCAN+rVV10": 366.7, "r²SCAN": 334.6, "PBEsol": 318.4, "LDA": 352.9, "one-shot HSE06": 325.0}, "its_own_crystal's_part_of_that_meV_per_cation": {"r²SCAN+rVV10": 21.0, "r²SCAN": 39.8, "PBEsol": 41.0, "LDA": 26.4, "one-shot HSE06": 54.5}}, "r²SCAN+rVV10_stress": {"about": "The film's stress beyond its crystal's, as the mean of its two faces. It's positive where a face would shrink, and x is along the cell's first axis.", "surface_stress_N_per_m": {"xx": 2.85, "yy": 0.32, "xy": 0.02}}, "levels_eV": {"the_top's_vacuum_over_the_bottom's": {"r²SCAN+rVV10": -0.01, "r²SCAN": -0.01, "PBEsol": -0.01, "LDA": -0.01}, "about_the_edges": "Against the vacuum beside each face. The film's own edges are its last filled and first empty levels, wherever in the film they lie. The crystal's edges are those of the bulk, placed by the mean potential at the middle layers' cations, so they leave out surface states and confinement.", "the_film's_own_edges": {"r²SCAN+rVV10": {"top": {"ionisation_energy": 6.68, "electron_affinity": 2.77}, "bottom": {"ionisation_energy": 6.68, "electron_affinity": 2.77}, "gap": 3.91}, "one-shot HSE06": {"top": {"ionisation_energy": 7.44, "electron_affinity": 2.32}, "bottom": {"ionisation_energy": 7.45, "electron_affinity": 2.32}, "gap": 5.12}}, "the_crystal's_edges": {"r²SCAN+rVV10": {"top": {"ionisation_energy": 7.08, "electron_affinity": 2.77}, "bottom": {"ionisation_energy": 7.08, "electron_affinity": 2.78}, "gap": 4.3}, "one-shot HSE06": {"top": {"ionisation_energy": 7.83, "electron_affinity": 2.32}, "bottom": {"ionisation_energy": 7.83, "electron_affinity": 2.32}, "gap": 5.51}}}, "r²SCAN+rVV10_structure": {"about": "Coordinations are Hoppe's effective ones, with their weighted bond lengths. An anion's charge is Bader's, with its hydrogens'. A face's anions are those down to 1.2 Å under its outer layer of cations.", "space_group_within_0.05_A": "P2_1", "its_cut_leaves_two_like_faces": true, "the_crystal": {"coordination": 6.8, "bond_A": 2.151, "bader_charge_e": 2.68, "anions": ["8 O on 3 cations at 2.12 Å, -1.33 e", "8 O on 4 cations at 2.19 Å, -1.35 e"]}, "layers_of_cations_from_the_top": {"coordination": [5.0, 6.3, 6.8, 6.8, 6.8, 6.8, 6.8, 6.8, 6.8, 6.8, 6.3, 5.0], "bond_A": [2.085, 2.126, 2.147, 2.149, 2.151, 2.15, 2.15, 2.151, 2.149, 2.147, 2.127, 2.085], "bader_charge_e": [2.62, 2.65, 2.68, 2.68, 2.68, 2.68, 2.68, 2.68, 2.68, 2.68, 2.65, 2.62]}, "each_face's_anions_and_any_foreign_ones_inside": {"top": ["4 O on 2 cations at 2.01 Å, -1.27 e", "5 O on 3 cations at 2.16 Å, -1.33 e", "2 O on 4 cations at 2.17 Å, -1.35 e"], "bottom": ["4 O on 2 cations at 2.01 Å, -1.27 e", "5 O on 3 cations at 2.16 Å, -1.33 e", "2 O on 4 cations at 2.17 Å, -1.35 e"]}, "cell_A": [[7.318, 0.0, 0.0], [0.0, 10.068, 0.0], [0.0, 0.0, 37.7]], "fractional_positions": {"O": "0.5694 0.3324 0.8149; 0.0731 0.5011 0.7917; 0.9521 0.2268 0.7902; 0.5213 0.5565 0.7858; 0.3157 0.2223 0.7676; 0.7823 0.0331 0.7436; 0.8074 0.5206 0.7431; 0.2810 0.9961 0.7426; 0.6717 0.2961 0.7424; 0.9452 0.7858 0.7411; 0.3035 0.4719 0.7391; 0.3102 0.7220 0.7253; 0.0479 0.2858 0.7166; 0.5409 0.9740 0.6965; 0.0381 0.0238 0.6955; 0.6679 0.7121 0.6940; 0.4235 0.2108 0.6936; 0.0380 0.5218 0.6929; 0.5392 0.4758 0.6908; 0.0455 0.7882 0.6704; 0.7849 0.2090 0.6695; 0.7944 0.4777 0.6461; 0.4080 0.7886 0.6461; 0.2888 0.5223 0.6461; 0.2775 0.0217 0.6457; 0.7739 0.9737 0.6453; 0.1543 0.2874 0.6448; 0.5261 0.2878 0.6218; 0.7837 0.7088 0.6203; 0.0297 0.9752 0.5989; 0.5293 0.0210 0.5980; 0.8954 0.2063 0.5974; 0.1528 0.7085 0.5964; 0.5198 0.5207 0.5959; 0.0212 0.4756 0.5953; 0.5217 0.7877 0.5732; 0.2684 0.2084 0.5729; 0.7713 0.5209 0.5496; 0.2744 0.4763 0.5491; 0.6386 0.2888 0.5489; 0.8933 0.7889 0.5482; 0.2584 0.9752 0.5480; 0.7608 0.0207 0.5475; 0.0101 0.2886 0.5247; 0.2648 0.7080 0.5236; 0.5121 0.9759 0.5016; 0.0139 0.0212 0.5010; 0.3797 0.2082 0.5003; 0.6352 0.7083 0.4998; 0.0016 0.5211 0.4990; 0.5034 0.4756 0.4985; 0.7505 0.2081 0.4764; 0.0054 0.7886 0.4754; 0.2546 0.5210 0.4525; 0.7571 0.4754 0.4521; 0.1225 0.2889 0.4518; 0.3775 0.7889 0.4511; 0.7409 0.9763 0.4509; 0.2439 0.0208 0.4504; 0.7471 0.7085 0.4272; 0.4936 0.2877 0.4268; 0.9942 0.9760 0.4048; 0.4955 0.0210 0.4041; 0.8622 0.2086 0.4036; 0.1195 0.7064 0.4027; 0.4861 0.5210 0.4020; 0.9856 0.4751 0.4012; 0.2316 0.2091 0.3796; 0.4891 0.7880 0.3783; 0.8614 0.7875 0.3552; 0.2414 0.4740 0.3547; 0.7376 0.5220 0.3543; 0.7266 0.0222 0.3539; 0.2211 0.9777 0.3539; 0.6082 0.2886 0.3538; 0.2303 0.7092 0.3305; 0.9698 0.2881 0.3294; 0.4762 0.9762 0.3092; 0.9775 0.0219 0.3071; 0.5913 0.7111 0.3065; 0.3473 0.2123 0.3061; 0.9770 0.5237 0.3045; 0.4740 0.4741 0.3035; 0.9674 0.7858 0.2835; 0.7052 0.2225 0.2746; 0.7121 0.9723 0.2610; 0.0717 0.2860 0.2586; 0.3443 0.7964 0.2576; 0.7342 0.4966 0.2574; 0.2079 0.0206 0.2570; 0.2325 0.5337 0.2564; 0.6997 0.7226 0.2325; 0.4926 0.0557 0.2143; 0.0629 0.7281 0.2099; 0.9420 0.0022 0.2084; 0.4467 0.8321 0.1851", "Zr": "0.3353 0.4013 0.7905; 0.7877 0.3800 0.7873; 0.0550 0.1255 0.7484; 0.0641 0.6111 0.7440; 0.5202 0.1182 0.7384; 0.5326 0.6034 0.7348; 0.8132 0.8882 0.7018; 0.8108 0.3820 0.6966; 0.2679 0.8902 0.6940; 0.2726 0.3806 0.6883; 0.5502 0.1107 0.6491; 0.5557 0.6195 0.6472; 0.0112 0.1105 0.6430; 0.0202 0.6183 0.6417; 0.2937 0.8830 0.6012; 0.2917 0.3832 0.6000; 0.7568 0.3823 0.5941; 0.7582 0.8848 0.5936; 0.0322 0.1141 0.5523; 0.0352 0.6140 0.5513; 0.4962 0.1142 0.5455; 0.5010 0.6146 0.5448; 0.7739 0.3832 0.5035; 0.7771 0.8832 0.5032; 0.2384 0.3833 0.4969; 0.2419 0.8833 0.4966; 0.5142 0.1146 0.4552; 0.5196 0.6141 0.4545; 0.9799 0.1142 0.4487; 0.9835 0.6143 0.4477; 0.2571 0.3849 0.4064; 0.2585 0.8823 0.4060; 0.7236 0.8834 0.4001; 0.7216 0.3832 0.3988; 0.9953 0.1183 0.3583; 0.0040 0.6105 0.3570; 0.4597 0.1197 0.3529; 0.4649 0.6111 0.3510; 0.7430 0.8806 0.3117; 0.7470 0.3904 0.3061; 0.2047 0.8822 0.3035; 0.2016 0.3883 0.2982; 0.4829 0.1036 0.2652; 0.4951 0.6182 0.2617; 0.9518 0.1115 0.2560; 0.9606 0.6260 0.2516; 0.2288 0.8807 0.2127; 0.6802 0.9014 0.2096"}}, "run_times": ["a crystal's r²SCAN+rVV10 relaxation in VASP, with steps from PET-MAD, 2 runs (12 to 24 atoms): 274 to 554 s each on 16 vCPUs (AMD EPYC).", "a search of the faces with the learned potential PET-MAD, 4 runs (144 atoms): 226 to 753 s each on 16 vCPUs (AMD EPYC, Intel Xeon).", "a film's r²SCAN+rVV10 relaxation in VASP, with steps from PET-MAD, 7 runs (144 atoms): 1,067 to 3,070 s each on 32 vCPUs (AMD EPYC, Intel Xeon).", "relaxations with the learned potential PET-MAD, 3 runs (144 atoms): 60 to 130 s each on 8 vCPUs (AMD EPYC, Intel Xeon).", "a film's single points in VASP, in r²SCAN+rVV10, r²SCAN, PBEsol and the LDA, with Bader's charges by critic2 (144 atoms): 4,499 s on 32 vCPUs (Intel Xeon).", "a film's one-shot HSE06 single point in VASP, after one in r²SCAN+rVV10 (144 atoms): 8,107 s on 32 vCPUs (AMD EPYC).", "a crystal's single points in VASP, in r²SCAN+rVV10, r²SCAN, PBEsol and the LDA, with Bader's charges by critic2 (24 atoms): 344 s on 8 vCPUs (Intel Xeon).", "a crystal's one-shot HSE06 single point in VASP, after one in r²SCAN+rVV10, 2 runs (24 atoms): 330 to 662 s each on 16 vCPUs (AMD EPYC).", "a crystal's single points in VASP, in r²SCAN+rVV10, r²SCAN, PBEsol and the LDA, with Bader's charges by critic2, 2 runs (12 to 24 atoms): 179 to 523 s each on 16 vCPUs (AMD EPYC).", "a crystal's one-shot HSE06 single point in VASP, after one in r²SCAN+rVV10 (12 atoms): 197 s on 8 vCPUs (AMD EPYC)."]}